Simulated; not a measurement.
{"formula": "Hg3AsS4Br", "space_group": "P6_3mc", "property": "relaxed structure and ground state", "method": {"name": "r²SCAN0", "program": "dft", "in_general": "The crystal is relaxed with density functional theory in a plane-wave PAW code, using r²SCAN0, a hybrid of r²SCAN with a quarter of exact exchange, with spin. DFT starts from a learned potential's guess (PET-MAD or PET-OMat) where that lies near the starting structure, and from the starting structure too where the guess goes far. A few collinear magnetic orders are tried wherever a moment survives, and the relaxation keeps the starting symmetry unless such an order lowers it. All this is at 0 K, for perfectly ordered crystals, without zero-point energy, spin–orbit coupling, a Hubbard U or long-range dispersion forces. Here r²SCAN relaxes each crystal first and searches its magnetic orders. r²SCAN0 then relaxes it again on a coarser k-mesh, and its energy is corrected to the usual mesh by the change that r²SCAN shows between the two. In HSE06, where we tested it, that leaves an error of about 2 meV per atom in an insulator, and up to 20 in a metal. Where both functionals give a crystal no moments and a gap of over 0.15 eV, and r²SCAN shows that the coarser mesh displaces its structure, that is corrected in the same way.", "caveats": ["Here k is in the reciprocal axes of the conventional cell. r²SCAN0 is meant for wide gaps. In our tests, those that it put under 5 eV were 0.8 eV too wide on average."]}, "values": {"volume_Å3_per_atom": 25.89, "density_g_per_cm3": 6.31, "formation_energy_eV_per_atom": -0.339, "band_gap_eV": 3.31, "least_direct_gap_eV": 3.53, "magnetic_order": "none"}, "structure": {"cell": {"a": 7.463, "c": 9.662}, "sites": [["Hg", "6c", 0.4963, 0.5037, 0], ["As", "2a", 0, 0, 0.0134], ["S", "2b", "1/3", "2/3", 0.1298], ["S", "6c", 0.1489, 0.8511, 0.3901], ["Br", "2b", "1/3", "2/3", 0.7159]], "relaxed_in": "r²SCAN0", "starting_structure": "a measured one from the Crystallography Open Database", "before_relaxation": {"space_group": "P6_3mc", "cell": {"a": 7.43, "c": 9.364}, "sites": [["Hg", "6c", 0.4954, 0.5046, 0], ["As", "2a", 0, 0, 0.018], ["S", "2b", "1/3", "2/3", 0.137], ["S", "6c", 0.1488, 0.8512, 0.3852], ["Br", "2b", "1/3", "2/3", 0.7216]]}}, "measured": ["Measured at an unlisted temperature: a = 7.430 Å and c = 9.364 Å (Inorganic Chemistry, 2000; COD 4321634). The relaxed volume is 4.1% larger. In the measured cell, the relaxed fractional coordinates put every atom within 0.07 Å of its measured place."], "notes_on_the_results": {"notes": ["Relaxed Hg₃AsS₄Br: space group P6_3mc, 18 atoms in the primitive cell, 25.89 Å³ per atom, 6.31 g/cm³", "Neighbours: Hg has 3 S (1 at 2.45 and 2 at 2.53 Å) and 2 Br at 3.03 and 3.46 Å. As has 3 S at 2.26 Å [AsS₃ trigonal pyramid]. S1 has 3 Hg at 2.45 Å. S2 has 1 As at 2.26 Å and 2 Hg at 2.53 Å. Br has 6 Hg (3 at 3.03 and 3 at 3.46 Å). The shortest Hg–Hg distance is 3.65 Å and Hg–As 3.73 Å.", "The strongest bonds, judged by their lengths, form a three-dimensional network, which would be layers without the Hg–Br bonds of 3.46 Å or more.", "Formation energy: −0.339 eV per atom, from bcc Hg (space group Im-3m; r²SCAN0 puts this form 18 meV per atom lower than α-Hg), grey As (space group R-3m), orthorhombic S₈ (space group Fddd) and solid Br₂ (space group Cmce).", "Magnetism: no moments.", "r²SCAN had relaxed the crystal to 26.09 Å³ per atom.", "Band gap (r²SCAN0): 3.31 eV, indirect, from a point near k = (0.28, 0.17, 0) to Γ. The least direct gap is 3.53 eV, at Γ. On this structure r²SCAN's gap is 1.85 eV, and its least direct gap is 2.05 eV. Here k is in the reciprocal axes of the conventional cell. r²SCAN0 is meant for wide gaps. In our tests, those that it put under 5 eV were 0.8 eV too wide on average."]}, "run_times": {"this_calculation": ["The learned potential PET-MAD, first guess at the structure, which DFT may not use (18 atoms): 10 s on 4 vCPUs (AMD EPYC).", "r²SCAN single point, 3 runs (18 atoms): from 19 s (18 k-points) to 33 s (3×3×3 k-mesh, spin-polarised) on 4 vCPUs (AMD EPYC), summing to 82 s.", "r²SCAN relaxation (18 atoms, 3×3×3 k-mesh, 7 steps): 44 s on 4 vCPUs (AMD EPYC).", "r²SCAN relaxation (18 atoms, 100 k-points, 2 steps): 11 s on 16 vCPUs (AMD EPYC).", "r²SCAN0 relaxation (18 atoms, 18 k-points, 5 steps): 1.8 min on 16 vCPUs (AMD EPYC).", "r²SCAN single point with band energies (18 atoms, 3×3×3 k-mesh, bands at 34 k-points): 11 s on 16 vCPUs (AMD EPYC).", "r²SCAN single point with band energies (18 atoms, 3×3×3 k-mesh, bands at 17 k-points): 40 s on 4 vCPUs (AMD EPYC).", "r²SCAN0 single point with band energies (18 atoms, 3×3×3 k-mesh, bands at 1 k-point): 55 s on 16 vCPUs (AMD EPYC).", "Together these used 61 vCPU-minutes."]}}